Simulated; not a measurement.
{"formula": "Li3PaV2S6", "space_group": "C2/m", "property": "band gap", "method": {"name": "HSE06, without phonons or spin–orbit coupling, but for the values that name the coupling", "program": "dft", "known_error": "In our tests on 44 magnetic insulators of 3d metals, HSE06 missed the measured gap, mostly an edge of absorption, by 0.7 eV on average, and was usually too wide."}, "notes": ["HSE06 can open a false gap in a magnetic chalcogenide, pnictide or intermetallic compound of V, Cr, Fe, Co or Ni that is really a metal, or make a real gap far too wide: in one of our tests three times the measured one.", "That is with the moments along c, and is only an estimate, since a magnet's band edges may be other states in the two methods.", "Coordinates of k are in the reciprocal axes of the conventional cell.", "The remaining notes are on the crystal's structure and ground state.", "Few compounds of Pa have been made, so a missing competing phase is likelier than usual.", "r²SCAN can choose the wrong magnetic order, or give one to a crystal that really has none."], "values": {"band_gap_eV": 2.44, "gap_type": "indirect", "valence_top_at": "zone-boundary point k = (0, 1, 0)", "conduction_bottom_at": "zone-boundary point k = (0, 1, 0.5)", "least_direct_gap_eV": 2.48, "least_direct_gap_at": "zone-boundary point k = (0, 1, 0)", "band_gap_with_spin_orbit_eV": 2.27}, "structure": {"cell": {"a": 6.267, "b": 10.852, "c": 6.542, "beta": 108.53}, "sites": [["Li", "2a", 0, 0, 0], ["Li", "4g", 0, 0.3322, 0], ["Pa", "2d", 0, 0.5, 0.5], ["V", "4h", 0, 0.1665, 0.5], ["S", "4i", 0.232, 0, 0.7417], ["S", "8j", 0.2459, 0.1742, 0.2595]], "relaxed_in": "r²SCAN", "starting_structure": "a calculated one from the Alexandria database"}, "ground_state": {"method": "r²SCAN", "program": "dft", "energy_above_hull_meV_per_atom": 0, "band_gap_eV": 1.25, "band_gap_with_spin_orbit_eV": 1.08, "magnetic_order": "antiferromagnetic"}, "notes_on_the_results": {"notes": ["The gap with spin–orbit coupling is HSE06's, less the 0.17 eV that the coupling takes from the gap in r²SCAN on this structure."]}, "run_times": {"this_property": ["HSE06 single point with band energies (12 atoms, 36 k-points, bands at 7 k-points, spin-polarised): 5.6 min on 16 vCPUs (Intel Xeon)."]}}